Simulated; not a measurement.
{"formula": "ScZr2Ir4Zn", "space_group": "R-3m", "property": "orbital make-up of the electronic states", "method": {"name": "r²SCAN, with Löwdin's projections of the states", "program": "our DFT code", "known_error": "In our tests on 61 crystals, our DFT code and VASP agreed within 0.05 eV on a centre and 1 point on a share nine times in ten, but another choice of orbitals often changes a share by 10 to 60% of itself, and typically moves a centre by 0.1 eV, or by 0.3 for an early metal's d and 0.7 for a metal's p."}, "notes": ["Our DFT code projects the states on free atoms' orbitals, made orthogonal by Löwdin's method, and our own script averages over energy, so counts and shares are approximate.", "A shell's centre is the mean energy of the middle 80% of its filled states, over all its element's atoms, and its marks are the means around their 10% and 90% points. Its count includes its share of the bonds, so a formally empty shell has one too.", "In our tests against measurement (in arXiv:1505.05245 and arXiv:2007.11150), r²SCAN put the d states of Zn and Cd 1.6 to 3.2 eV too high.", "Energies are from the Fermi level, and states are counted down to −12 eV, or −17 for Sc 3d, Zr 4d and Zn 3d. A shell may have gaps between its marks, so its centre is a mean and needn't be a level. Weight in a distant band can pull a mark far out, and the centre too.", "Densities of states are of both spins, and are converged to about 5%, except beside narrow peaks and in dips. Those at the Fermi level are averaged over about 0.1 eV, so beside a steep edge they take in its tail.", "The rest of the states lies in shells that aren't named, such as most elements' outer s, or in no orbital, as between the atoms. Most metals' empty p shells aren't projected on, so their neighbours' counts and shares take in part of that weight.", "The d shell of Sc is wide enough to take in part of the neighbours' states, so its weight in the filled states and at the Fermi level can be too high.", "These states are calculated without spin–orbit coupling, which would split Ir 5d."], "caution": "The crystal's structure or ground state is in some doubt; see the notes after the results.", "structure": {"cell": {"a": 4.536, "c": 22.272}, "sites": [["Sc", "3a", 0, 0, 0], ["Zr", "6c", 0, 0, 0.2456], ["Ir", "6c", 0, 0, 0.123], ["Ir", "6c", 0, 0, 0.3739], ["Zn", "3b", 0, 0, 0.5]], "relaxed_in": "r²SCAN", "starting_structure": "a calculated one from the Alexandria database"}, "values": {"filled_shells": {"Sc 3d": {"electrons_per_atom": 1.8, "centre_eV": -3.46, "lower_mark_eV": -5.4, "upper_mark_eV": -1.5}, "Zr 4d": {"electrons_per_atom": 3.0, "centre_eV": -3.68, "lower_mark_eV": -5.8, "upper_mark_eV": -1.3}, "Ir 5d": {"electrons_per_atom": 8.1, "centre_eV": -3.41, "lower_mark_eV": -5.1, "upper_mark_eV": -1.9}, "Zn 3d": {"electrons_per_atom": 10.0, "centre_eV": -7.56, "lower_mark_eV": -7.7, "upper_mark_eV": -7.0}}, "states_at_the_fermi_level_per_eV_per_atom": 0.44, "mean_states_per_eV_per_atom_in_ranges_from_the_fermi_level": {"−1.5 to 0 eV": 0.3, "−0.3 to 0 eV": 0.38, "0 to 0.3 eV": 0.61, "0 to 1.5 eV": 0.77}, "shares_at_the_fermi_level_percent": {"Ir 5d": 60, "Zr 4d": 16, "Sc 3d": 4, "the rest": 20}, "states_at_the_fermi_level_per_eV_per_atom_of_its_element": {"Sc 3d": 0.15, "Zr 4d": 0.28, "Ir 5d": 0.53, "Zn 3d": 0.003}}, "ground_state": {"method": "r²SCAN", "program": "our DFT code", "energy_above_hull_meV_per_atom": 49, "magnetic_order": "ferromagnetic"}, "notes_on_the_results": {"notes": ["Within 1.5 eV of the Fermi level the density of states, per eV and atom and averaged over about 0.1 eV, is highest (0.96) at +1.40 eV. Within 1.5 eV of the Fermi level it is lowest (0.092) at −0.55 eV.", "The remaining notes are on the crystal's structure and ground state.", "DFT often gives a metal weak moments that the real one lacks, so this one's may not be real.", "Spin–orbit coupling takes the ground state's density of states at the Fermi level from 0.44 to 0.54 per eV per atom."]}, "run_times": {"this_property": ["Our DFT code, r²SCAN single point with density of states (8 atoms, 9×9×9 k-mesh, 17×17×17 k-mesh for the density of states, spin-polarised): 53 s on 16 vCPUs (AMD EPYC)."]}}